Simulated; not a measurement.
{"formula": "Ra4Mo3O10", "space_group": "Immm", "property": "magnetic ground state among collinear orders", "method": {"name": "r²SCAN+U (U = 2.7 eV on Mo)", "program": "dft", "known_error": "On oxides and halides with a U in our tests, it told rightly whether a magnet has a net moment or is an antiferromagnet in 158 of 184, missed measured ordered moments by 0.3 μB on average, and gave an order to 10 of 11 that really have none."}, "notes": ["The moments are spins alone, and a site's is that within a sphere whose radius is about 0.4 of its atom's shortest bond. That holds only a third to three quarters of a 4d or 5d ion's spin.", "A label such as Mo1 counts that element's sites, in the structure's order.", "The values with spin–orbit coupling rest on a further run, with no atom moved and the spins started along c. All the others leave it out.", "Nearly all the compounds of Ra from which the hull is built are copies of like elements' compounds, so a missing competing phase is likelier than usual.", "With a U, an order of the d orbitals can distort a crystal far more than it really does."], "caution": "Some of these results are doubtful; see the notes after them.", "structure": {"cell": {"a": 4.122, "b": 4.181, "c": 30.151}, "sites": [["Ra", "4i", 0, 0, 0.2982], ["Ra", "4i", 0, 0, 0.4319], ["Mo", "2a", 0, 0, 0], ["Mo", "4i", 0, 0, 0.1366], ["O", "2b", 0, 0.5, 0.5], ["O", "2d", 0.5, 0, 0.5], ["O", "4i", 0, 0, 0.0647], ["O", "4i", 0, 0, 0.2038], ["O", "4j", 0.5, 0, 0.1357], ["O", "4j", 0.5, 0, 0.3638]], "relaxed_in": "r²SCAN+U (U = 2.7 eV on Mo)", "starting_structure": "a guess, made by putting other elements into another crystal's structure, with its cell estimated from like compounds, by learned potentials and a fit to DFT's volumes"}, "values": {"magnetic_order": "antiferromagnetic", "kind_of_order_is_decided_in_this_method": true, "net_moment_μB_per_formula_unit": 0.0, "site_moments_μB": {"Mo1": [0.87, -0.87], "Mo2": [1.25, -1.25], "O1": [0.05, -0.05], "O3": [0.07, -0.07], "O5": [0.06, -0.06]}, "with_spin_orbit": {"sizes_of_spin_moments_μB": {"Mo": {"from": 0.86, "to": 1.25}}}, "without_it_on_the_same_k_points": {"sizes_of_spin_moments_μB": {"Mo": {"from": 0.86, "to": 1.25}}}, "list_of_orders": [{"order": "the ground state's order (spins opposed in 3/8 of the Mo–Mo pairs at 4.15 Å and half at 7.44 Å)", "energy_meV_per_magnetic_atom": -45}, {"order": "spins opposed in 5/8 of the Mo–Mo pairs at 4.15 Å and half at 7.44 Å", "energy_meV_per_magnetic_atom": -30}, {"order": "spins opposed in 3/4 of the Mo–Mo pairs at 4.15 Å and half at 7.44 Å", "energy_meV_per_magnetic_atom": -5.9}, {"order": "spins opposed in none of the Mo–Mo pairs at 4.15 Å and all at 7.44 Å", "energy_meV_per_magnetic_atom": -0.3}, {"order": "parallel spins", "energy_meV_per_magnetic_atom": 0}, {"order": "spins opposed in all of the Mo–Mo pairs at 4.15 Å and half at 7.44 Å", "energy_meV_per_magnetic_atom": 72}]}, "ground_state": {"method": "r²SCAN+U", "program": "dft", "energy_above_hull_meV_per_atom": 22}, "notes_on_the_results": {"notes": ["By their coarse meshes of k-points, the list's energies can be several meV off.", "The crystal's structure is within 0.1 Å of space group I4/mmm.", "The crystal's relaxation began in space group I4/mmm with 17 atoms in the primitive cell, and didn't keep that symmetry.", "Spins are parallel out to 4.12 Å, and opposed in all of the Mo1–Mo1 pairs at 4.18 Å and in all of the Mo2–Mo2 pairs at 4.18 Å. The pairs that O bridges at over 140° are Mo–O–Mo at 4.12 Å (178 to 180°), all parallel; and Mo–O–Mo at 4.18 Å (179 to 180°), all opposed.", "This is the lowest state found from ten collinear starts. The list's distances and energies, per Mo, are from rougher runs with fewer k-points, on the structure relaxed from parallel spins. With the two compared states relaxed and with the full k-points, this state lies 60 meV per Mo below parallel spins. The list leaves out further states, from +1.8 up.", "The electrons with a U may settle in several states, and this is the lowest that a search found in this cell. The orbitals with a U have less symmetry than the starting structure, and the atoms were free to follow.", "The crystal comes out as a metal with its U, which suits insulators: a U favours moments, and an order of charges or orbitals that would open a gap can be missed."]}}